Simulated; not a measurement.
{"formula": "Ba2Pd7In12", "space_group": "P-6", "property": "Bader charges", "method": {"name": "r²SCAN, with Bader's analysis of the density", "program": "our DFT code", "known_error": "In our tests on over 100 crystals, our DFT code's and VASP's mean charges of an element differed by 0.01 e in the median, and by about 0.3 e at most, in perchlorates, where our DFT code's match a calculation with all the electrons."}, "notes": ["Sites are numbered by element in the order of the structure's list, and are given only where an element's atoms differ by 0.05 e or more.", "A Bader charge is not an oxidation state: in a salt it's usually smaller, and in an alloy it also counts how the atoms share the space.", "Our own script averages the atoms' charges, and gives any maximum of the density on a bond between two like atoms of a non-metal or metalloid to those atoms.", "Electrons between the atoms, as in an electride, count as an atom's unless the density has a maximum there."], "structure": {"cell": {"a": 10.977, "c": 4.464}, "sites": [["Ba", "1a", 0, 0, 0], ["Ba", "1d", "1/3", "2/3", 0.5], ["Pd", "1e", "2/3", "1/3", 0], ["Pd", "3j", 0.0283, 0.4504, 0], ["Pd", "3k", 0.2534, 0.2386, 0.5], ["In", "3j", 0.1364, 0.7414, 0], ["In", "3j", 0.3784, 0.1959, 0], ["In", "3k", 0.0272, 0.2815, 0.5], ["In", "3k", 0.5453, 0.4212, 0.5]], "relaxed_in": "r²SCAN", "starting_structure": "a calculated one from the Alexandria database"}, "values": {"mean_charges_e": {"Ba": 1.25, "Pd": -0.86, "In": 0.3}, "charges_of_unlike_sites_e": {"Pd1": -0.79, "Pd2": -0.83, "Pd3": -0.93, "In1": 0.2, "In2": 0.36, "In3": 0.2, "In4": 0.43}, "mean_basin_volumes_Å3": {"Ba": 26.6, "Pd": 22.7, "In": 21.1}}, "ground_state": {"method": "r²SCAN", "program": "our DFT code", "energy_above_hull_meV_per_atom": 26, "magnetic_order": "none"}, "run_times": {"this_property": ["Our DFT code, r²SCAN single point with Bader charges (21 atoms, 275 k-points): 94 s on 16 vCPUs (Intel Xeon)."]}}